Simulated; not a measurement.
{"formula": "ZrN", "space_group": "Fm-3m", "property": "dilute substitutional solute", "of": {"solute": "Nb", "on_the_site_of": "Zr"}, "method": {"name": "r²SCAN supercell, relaxed in a fixed cell and corrected for its strain", "program": "dft", "known_error": "In pure non-magnetic metals, plain r²SCAN missed 22 measured heats of solution by 0.13 eV on average and up to 0.5, 32 changes of volume by 0.6 Å³ and up to 3.8, with transition metals' the worst, and 18 bindings with a vacancy by 0.07 eV and up to 0.2, and all three heats at saturation were 0.3 to 0.7 eV too high; no compound was checked."}, "notes": ["One atom of Nb took the place of one of Zr in a supercell of 54 atoms that repeats every 9.7 Å, and the atoms were relaxed in the fixed cell.", "The remaining notes are on the crystal's structure and ground state.", "A real form can lie above another if it is made at high pressure or temperature. DFT can also misrank two forms, as r²SCAN puts rutile above anatase, and hcp Co above bcc."], "values": {"replaces": "Zr", "heat_of_solution_from_its_element_eV": -1.13, "chemical_potential_of_the_replaced_atom_for_that_heat_from_its_element_eV": -2.72, "heat_of_solution_at_saturation_eV": 0.38, "change_of_volume_Å3_per_solute_atom": -2.7, "strongest_binding_with_a_neighbouring_vacancy_that_is_not_rare_at_that_chemical_potential_eV": -0.09, "that_vacancy_is_of": "Zr"}, "structure": {"cell": {"a": 4.586}, "sites": [["Zr", "4a", 0, 0, 0], ["N", "4b", 0.5, 0.5, 0.5]], "relaxed_in": "r²SCAN", "starting_structure": "a measured one from the Crystallography Open Database"}, "ground_state": {"method": "r²SCAN", "program": "dft", "energy_above_hull_meV_per_atom": 16, "magnetic_order": "none"}, "notes_on_the_results": {"notes": ["Its heat of solution on Zr is −1.13 eV, counted from bcc Nb (space group Im-3m), so dissolving it gives off heat. That is for the growth of the host that favours the solute most, with a chemical potential, counted from the element at 0 K, of −2.72 eV for Zr, in equilibrium with solid Zr₇N₈ from OQMD. At saturation the heat on Zr is 0.38 eV, with chemical potentials, counted from the elements at 0 K, of −1.51 eV for Nb and −2.72 eV for Zr, in equilibrium with solid NbN from the Materials Project. The higher the heat at saturation, the less dissolves there. The other elements' sites weren't calculated, and may be cheaper.", "Relaxing moves the nearest atoms: 6 N by 0.01 Å outwards. The Nb stays on the site, and as nearest neighbours has 6 N at 2.30 Å. By the cell's stress and the host's bulk modulus, each atom of Nb would shrink the crystal by 2.7 Å³, or 22% of a mean atom's volume. The Nb has next to no moment.", "Its binding energy with a vacancy of Zr at 3.24 Å is −0.09 eV, so they repel. There the Nb, which is on Zr, moves 0.07 Å towards the empty site. With other neighbours it is 0.42 eV for N at 2.29 Å. Each is counted from the solute and the vacancy in cells of their own, with every cell corrected for its strain. A lone vacancy takes −0.16 eV on Zr and 2.48 eV on N, in the growth for which the heat of solution is given. With a cost under zero, by these energies the host would lose many such atoms in that growth, and a vacancy is rare only by comparison. The vacancies' order may differ at other chemical potentials. No other form of a vacancy was sought, such as one in which another element's atom has moved in or two neighbours have bonded, and that can be much cheaper. A kind that takes over 0.3 eV more than the cheapest is rare, and its binding doesn't count.", "No site between the atoms was calculated. The cell without a vacancy was relaxed again after the Nb had been pushed 0.3 Å off its place, so that no symmetry could hold it. That gained no more than 0.02 eV. The cells with a vacancy kept their starting symmetry. A lower form may still have been missed. Zero-point motion and the entropy of vibrations are left out.", "The remaining notes are on the crystal's structure and ground state.", "The crystal lies 16 meV per atom above another structure of this formula, one from our own calculations in space group P6_3/mmc."]}, "run_times": {"this_property": ["Choice of a supercell: 4 s on 16 vCPUs (AMD EPYC).", "r²SCAN single point, 5 runs: from 5 s (2 atoms, 18×18×18 k-mesh) to 6.8 min (53 atoms, 3×3×3 k-mesh, spin-polarised) on 4 vCPUs, summing to 8.8 min.", "r²SCAN single point, 10 runs: from 12 s (53 atoms, 3×3×3 k-mesh, spin-polarised) to 95 s (53 atoms, 6×6×6 k-mesh) on 16 vCPUs (AMD EPYC), summing to 5.4 min.", "r²SCAN relaxation in a fixed cell, 11 runs (3×3×3 k-mesh): from 7 s (54 atoms, 4 steps) to 3.1 min (54 atoms, 6 steps) on 16 vCPUs, summing to 5.7 min.", "Together these used 3.6 vCPU-hours.", "Its runs, timed or not, include those on the perfect crystal, but not any shared ones behind its elements' energies and its competing phases."]}}